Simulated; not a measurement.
{"material": "amorphous SiO₂/largely crystalline HfO₂ with an oxide layer of 75% Y and 25% B", "family": "dipole layers between amorphous silica and largely crystalline hafnia", "design": {"dopant": "Y", "codopant": "B", "share": 25}, "added_cations_1e14_per_cm2": {"B": 1.81, "Y": 5.44}, "method": "Learned potentials made this structure. NEP89 quenched the two films, and PET-MAD relaxed them, and then, with every mass set to 25 u, melted the middle of the stack at 5000 K, held it at 3200 K for 4.5 ps, cooled it to 1400 K in 9 ps and then to 100 K, and relaxed it. r²SCAN at 500 eV (PAW, Γ point, dipole correction) then relaxed it for up to 12 steps, towards 0.12 eV/Å. Atoms tagged 0 stayed where the potentials put them, and those tagged 2 moved as one body. The undoped stacks' and crystalline oxides' values were calculated beforehand in the DFT code, with the same PAW files. A threshold shift is the vacuum step of a blank, which is the same stack with a layer of HfO₂, less this stack's.", "check_against_measurements": "This method missed its check: for six elements, differences between mean shifts were 0.32 V off, where 0.25 was allowed and predicting no change gives 0.44. That supports a large change's direction, and not its size. The other quantities are unchecked. No measured shift was compared for B. Measured with Y alone, in other stacks: −0.14 V for 0.1 nm of its oxide, and −0.22 V for 0.7 nm (Zheng et al., IEEE Transactions on Electron Devices, 2022).", "limits": "There is no silicon channel, gate metal or fixed charge, and the layer was put at the interface by hand. The potentials have no explicit long-range electrostatics. PET-MAD's energies favour large dipoles more than r²SCAN's do, so it probably exaggerates differences between layers. The slab's free faces can set its gap. The melt's height is fixed by an assumed volume for each oxide, which the added thickness mostly repeats.", "note": "This is one small glass. Its step scatters from glass to glass by 0.6 to 1.2 V, depending on the layer, so only the mean of many is a prediction. A state's shares are as the DFT code divides it among the atoms, and another division would give other shares.", "zero_of_the_shifts": "The blank only adds HfO₂ to HfO₂, which should shift nothing, yet its vacuum step lies 0.26 ± 0.05 V from that of the stack with no layer, for an unknown cause. So the zero of these shifts is unsure by about that much, and those from the blank were mostly more negative than the measured ones.", "threshold_shift_of_all_cells_V": {"mean": -0.289, "standard_error": 0.069, "cells": 127, "mean_from_the_stack_with_no_layer": -0.021}, "r2SCAN": {"vacuum_step_hafnia_less_silica_eV": -0.369, "slab_gap_eV": 3.661, "highest_filled_state_shares": {"O": 0.96, "Si": 0.02, "Hf": 0.01, "Y": 0.01, "B": 0.0}, "lowest_empty_state_shares": {"O": 0.57, "Si": 0.42, "Hf": 0.0, "Y": 0.01, "B": 0.0}, "threshold_shift_V": -1.257, "largest_force_left_eV_per_angstrom": 0.143, "dopants": {"B": {"effective_coordination_number": 2.97, "oxygen_bond_angstrom": 1.366, "share_of_its_oxygens_on_Si": 0.33, "share_of_its_oxygens_on_Hf": 0.67}, "Y": {"effective_coordination_number": 5.15, "oxygen_bond_angstrom": 2.239, "share_of_its_oxygens_on_Si": 0.34, "share_of_its_oxygens_on_Hf": 0.72}}, "Si_O_Si_bridges": 41, "oxygens_on_one_Si": 13, "O_O_bonds": 0}, "structure_from_the_learned_potentials": {"cell_angstrom": [10.5, 10.5, 29.0], "elements": "O Si O O O O O O O O O O O Si Si Si O O Si Si O O O O Si Si O Si Si O Si O Si O O O O Si O Si Si O O O Si O O O O O Si O O O O O O O Si O Si O Si O O Si Si Si Si O O O O Hf O O O Hf O O O Hf O O Hf O O Hf Hf O O Hf O O O O Hf O O O O Hf Hf O Hf O Hf Hf O Hf O O O Hf O O Hf O O Hf O O O Hf Hf O Hf O O O O Hf Hf O O Hf O O O O O Hf O O O O O O O O Y O Y B B O Y O Y O Y O Y O", "tags": "10011000111011110011001000001110011011000111110101101001111000011100110012112122211122112221111112212122222121121222112122112111221221122111222111111111111111111111", "positions_angstrom": [[7.938, 2.393, 15.942], [8.002, 7.991, 6.003], [7.133, 3.147, 7.374], [7.917, 6.561, 9.387], [0.574, 4.294, 9.524], [8.863, 3.274, 5.467], [6.727, 7.056, 5.617], [1.797, 2.548, 8.453], [0.032, 7.096, 12.096], [1.848, 7.212, 14.073], [4.5, 6.965, 14.235], [3.029, 1.208, 6.539], [1.111, 9.296, 11.268], [6.205, 1.069, 10.855], [8.671, 3.886, 15.639], [3.258, 8.01, 14.304], [7.755, 9.486, 5.342], [6.931, 1.698, 5.118], [7.234, 5.241, 12.048], [2.579, 9.814, 11.755], [6.109, 5.636, 7.75], [7.339, 0.576, 7.478], [2.992, 4.696, 10.708], [2.779, 5.827, 8.355], [5.842, 5.8, 6.162], [6.678, 1.872, 8.245], [9.803, 2.257, 7.922], [6.895, 0.259, 5.919], [4.791, 9.194, 9.527], [3.164, 9.188, 13.107], [0.362, 6.755, 13.71], [10.271, 7.116, 8.135], [10.006, 3.238, 6.604], [3.151, 3.634, 13.692], [8.786, 4.671, 11.77], [5.298, 10.439, 5.921], [7.29, 6.622, 12.845], [9.894, 4.143, 12.844], [10.113, 4.796, 7.05], [2.876, 5.554, 6.755], [8.895, 7.682, 8.793], [7.072, 1.986, 9.775], [0.516, 3.166, 12.211], [6.0, 10.117, 10.094], [10.218, 8.524, 11.44], [0.291, 5.144, 13.683], [8.03, 8.326, 7.588], [6.196, 5.341, 10.636], [1.516, 6.285, 6.17], [4.831, 1.798, 11.185], [0.724, 1.608, 11.869], [4.183, 9.732, 8.087], [7.167, 0.97, 12.136], [0.881, 2.665, 5.955], [4.234, 6.1, 6.032], [9.384, 8.569, 10.054], [2.208, 0.939, 11.907], [3.562, 9.362, 10.556], [2.09, 4.86, 9.488], [3.01, 3.944, 6.562], [10.464, 6.344, 6.711], [6.355, 4.455, 5.347], [4.367, 0.51, 7.125], [7.435, 4.853, 15.942], [0.146, 1.602, 10.323], [6.318, 6.302, 9.273], [2.219, 2.569, 6.874], [7.271, 3.165, 5.762], [0.325, 2.654, 9.145], [5.368, 7.646, 9.379], [9.401, 7.14, 5.705], [5.075, 1.674, 8.027], [7.404, 9.794, 19.829], [9.0, 10.144, 23.455], [3.629, 10.185, 19.656], [2.729, 1.205, 15.925], [5.5, 8.68, 22.061], [9.156, 6.006, 19.722], [2.0, 0.903, 21.875], [2.001, 3.428, 22.063], [7.251, 0.937, 23.83], [7.189, 8.338, 18.077], [5.787, 4.366, 18.997], [8.987, 7.182, 18.168], [7.249, 7.562, 22.351], [3.749, 6.188, 23.822], [5.71, 9.716, 18.056], [3.966, 3.316, 18.588], [2.001, 10.145, 23.456], [3.751, 8.996, 23.882], [8.998, 0.897, 21.872], [5.551, 0.484, 19.676], [7.226, 1.896, 20.174], [9.036, 1.706, 18.153], [2.028, 2.544, 18.368], [7.684, 0.188, 14.705], [7.163, 1.918, 13.855], [3.751, 0.938, 23.826], [2.001, 8.678, 22.064], [6.486, 3.998, 12.817], [5.501, 6.154, 21.869], [2.017, 6.332, 19.748], [3.75, 2.313, 22.355], [9.0, 3.423, 22.066], [5.5, 4.897, 23.451], [7.247, 3.747, 23.881], [3.749, 7.564, 22.353], [0.04, 3.245, 18.367], [7.249, 8.996, 23.878], [3.749, 2.728, 15.228], [3.752, 2.127, 20.271], [0.252, 3.744, 23.881], [7.2, 6.984, 20.041], [5.501, 10.146, 23.455], [9.002, 8.675, 22.063], [0.248, 6.186, 23.831], [8.941, 0.566, 19.83], [3.775, 7.407, 20.267], [9.004, 6.147, 21.87], [1.982, 0.865, 19.697], [1.995, 6.152, 21.872], [3.751, 3.747, 23.881], [8.738, 4.203, 19.084], [9.08, 0.617, 16.194], [0.25, 7.558, 22.356], [1.811, 10.366, 17.68], [5.305, 6.112, 19.757], [9.724, 7.271, 14.686], [0.251, 8.994, 23.882], [7.25, 6.188, 23.822], [5.328, 1.837, 18.173], [2.0, 4.896, 23.454], [7.249, 2.31, 22.356], [0.223, 7.352, 20.239], [0.579, 4.998, 19.223], [0.251, 2.31, 22.355], [5.5, 3.43, 22.06], [0.248, 10.106, 19.756], [3.466, 4.968, 19.583], [0.194, 2.14, 20.206], [5.503, 0.904, 21.874], [9.0, 4.895, 23.455], [0.248, 0.935, 23.826], [0.429, 1.38, 16.466], [10.283, 0.924, 12.975], [4.245, 4.077, 16.621], [2.021, 7.449, 18.134], [9.345, 9.313, 12.602], [8.945, 3.425, 14.027], [5.362, 7.043, 17.966], [4.424, 3.686, 12.028], [5.344, 2.01, 14.4], [7.193, 3.02, 18.139], [9.934, 10.219, 13.508], [1.666, 0.822, 16.655], [9.969, 4.013, 16.55], [5.598, 6.11, 15.893], [8.786, 9.685, 17.502], [7.938, 8.248, 14.222], [6.978, 7.846, 16.112], [0.199, 8.591, 18.18], [3.32, 8.718, 15.728], [3.705, 8.869, 17.777], [10.07, 9.926, 14.799]]}, "structure_after_r2SCAN": {"cell_angstrom": [10.5, 10.5, 29.0], "elements": "O Si O O O O O O O O O O O Si Si Si O O Si Si O O O O Si Si O Si Si O Si O Si O O O O Si O Si Si O O O Si O O O O O Si O O O O O O O Si O Si O Si O O Si Si Si Si O O O O Hf O O O Hf O O O Hf O O Hf O O Hf Hf O O Hf O O O O Hf O O O O Hf Hf O Hf O Hf Hf O Hf O O O Hf O O Hf O O Hf O O O Hf Hf O Hf O O O O Hf Hf O O Hf O O O O O Hf O O O O O O O O Y O Y B B O Y O Y O Y O Y O", "tags": "10011000111011110011001000001110011011000111110101101001111000011100110012112122211122112221111112212122222121121222112122112111221221122111222111111111111111111111", "positions_angstrom": [[7.365, 2.387, 15.839], [8.002, 7.991, 6.003], [7.133, 3.147, 7.374], [7.9, 6.576, 9.388], [0.551, 4.268, 9.535], [8.863, 3.274, 5.467], [6.727, 7.056, 5.617], [1.797, 2.548, 8.453], [-0.315, 7.003, 12.048], [1.456, 7.169, 13.973], [4.035, 6.392, 13.686], [3.029, 1.208, 6.539], [0.992, 9.143, 11.345], [6.073, 1.171, 10.834], [8.135, 3.869, 15.552], [3.015, 7.602, 14.032], [7.755, 9.486, 5.342], [6.931, 1.698, 5.118], [6.981, 5.222, 12.013], [2.462, 9.694, 11.761], [6.109, 5.636, 7.75], [7.339, 0.576, 7.478], [2.888, 4.794, 10.771], [2.779, 5.827, 8.355], [5.842, 5.8, 6.162], [6.678, 1.872, 8.245], [9.803, 2.257, 7.922], [6.895, 0.259, 5.919], [4.725, 9.199, 9.546], [3.063, 8.971, 13.074], [-0.023, 6.655, 13.662], [10.271, 7.116, 8.135], [10.006, 3.238, 6.604], [2.516, 3.445, 13.658], [8.509, 4.599, 11.746], [5.298, 10.439, 5.921], [7.046, 6.619, 12.786], [9.557, 4.017, 12.838], [10.113, 4.796, 7.05], [2.876, 5.554, 6.755], [8.895, 7.682, 8.793], [7.042, 1.998, 9.773], [0.173, 3.036, 12.217], [5.857, 10.186, 10.143], [10.038, 8.479, 11.446], [-0.078, 5.049, 13.678], [8.03, 8.326, 7.588], [6.09, 5.354, 10.567], [1.516, 6.285, 6.17], [4.73, 1.967, 11.127], [0.614, 1.516, 11.9], [4.183, 9.732, 8.087], [7.024, 1.026, 12.12], [0.881, 2.665, 5.955], [4.234, 6.1, 6.032], [9.333, 8.635, 10.004], [2.105, 0.82, 11.952], [3.439, 9.296, 10.531], [2.046, 4.905, 9.506], [3.01, 3.944, 6.562], [10.464, 6.344, 6.711], [6.355, 4.455, 5.347], [4.367, 0.51, 7.125], [6.887, 4.834, 15.761], [0.188, 1.527, 10.297], [6.295, 6.325, 9.262], [2.219, 2.569, 6.874], [7.271, 3.165, 5.762], [0.327, 2.627, 9.152], [5.364, 7.685, 9.366], [9.401, 7.14, 5.705], [5.075, 1.674, 8.027], [6.737, 9.627, 19.682], [8.331, 9.964, 23.29], [2.958, 9.999, 19.464], [2.06, 0.934, 15.643], [4.831, 8.501, 21.897], [8.505, 5.862, 19.573], [1.331, 0.724, 21.71], [1.332, 3.249, 21.898], [6.582, 0.758, 23.666], [6.55, 8.199, 17.956], [5.129, 4.186, 18.946], [8.33, 7.032, 18.01], [6.58, 7.382, 22.186], [3.079, 6.008, 23.658], [5.041, 9.559, 17.9], [3.325, 3.163, 18.46], [1.332, 9.966, 23.291], [3.082, 8.816, 23.718], [8.329, 0.718, 21.707], [4.878, 0.334, 19.512], [6.561, 1.72, 20.01], [8.37, 1.59, 18.024], [1.413, 2.345, 18.233], [7.108, 0.168, 14.648], [6.681, 1.947, 13.801], [3.081, 0.758, 23.661], [1.331, 8.499, 21.899], [6.201, 4.013, 12.808], [4.832, 5.975, 21.705], [1.355, 6.189, 19.581], [3.081, 2.133, 22.191], [8.331, 3.244, 21.902], [4.831, 4.717, 23.287], [6.578, 3.568, 23.716], [3.08, 7.384, 22.188], [-0.574, 3.09, 18.255], [6.58, 8.816, 23.713], [3.151, 2.501, 15.135], [3.129, 1.928, 20.111], [-0.418, 3.565, 23.716], [6.558, 6.84, 19.913], [4.832, 9.967, 23.29], [8.333, 8.495, 21.898], [-0.422, 6.006, 23.666], [8.279, 0.39, 19.671], [3.117, 7.267, 20.076], [8.334, 5.968, 21.706], [1.331, 0.671, 19.539], [1.325, 5.972, 21.708], [3.082, 3.567, 23.716], [8.1, 4.052, 18.972], [8.46, 0.562, 16.14], [-0.419, 7.379, 22.192], [1.206, 10.113, 17.418], [4.656, 5.961, 19.608], [9.384, 7.216, 14.663], [-0.418, 8.815, 23.718], [6.58, 6.009, 23.658], [4.69, 1.676, 17.996], [1.331, 4.716, 23.29], [6.58, 2.131, 22.192], [-0.431, 7.213, 20.061], [-0.065, 4.841, 19.098], [-0.418, 2.13, 22.19], [4.831, 3.25, 21.896], [-0.397, 9.955, 19.534], [2.804, 4.836, 19.396], [-0.463, 1.964, 20.052], [4.834, 0.724, 21.709], [8.331, 4.716, 23.29], [-0.421, 0.756, 23.662], [-0.169, 1.297, 16.434], [10.247, 0.752, 13.008], [3.602, 3.859, 16.508], [1.364, 7.265, 17.926], [9.106, 9.266, 12.549], [8.555, 3.324, 13.99], [4.811, 6.885, 17.831], [4.086, 3.704, 12.24], [4.796, 2.083, 14.145], [6.539, 2.907, 18.039], [9.65, 10.145, 13.494], [1.036, 0.628, 16.47], [9.407, 3.966, 16.487], [5.018, 6.113, 15.679], [8.145, 9.586, 17.4], [7.589, 8.227, 14.188], [6.44, 7.766, 15.947], [-0.454, 8.414, 17.961], [3.423, 7.942, 15.561], [3.094, 8.622, 17.624], [9.513, 9.871, 14.791]]}, "run_times": ["melt and quench of 2 cells with the learned potential PET-MAD, 64 runs (164 atoms): 1,966 to 5,581 s each on 4 vCPUs (AMD EPYC, Intel Xeon).", "r²SCAN relaxation, 127 runs (164 atoms): 121 to 955 s each on 16 vCPUs (AMD EPYC, Intel Xeon).", "HSE06 single point, 4 runs (164 atoms): 541 to 671 s each on 16 vCPUs (AMD EPYC)."]}